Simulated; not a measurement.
{"formula": "Dy2OS2", "space_group": "Pnma", "property": "effective masses", "method": {"name": "r²SCAN without spin–orbit coupling or phonons, as the bare bands' conductivity masses, averaged over each edge's carriers at 300 K", "program": "Our DFT code and BoltzTraP2 26.3.1", "known_error": "We have no test with 4f electrons in the core, and in our tests against HSE06 with spin–orbit coupling, r²SCAN's mean masses were 8% off for the electrons of 12 semiconductors and 13% off for the holes of nine, which were mostly too light."}, "notes": ["A carrier's mass is the harmonic mean over directions.", "The distance to the next band is the least at one k-point, among the states within 0.1 eV of the edge.", "Real 4f levels, which are left out, can lie within the gap, and then take the place of a band edge.", "The remaining notes are on the crystal's structure and ground state.", "Dy is calculated as trivalent, with its 4f electrons held in the core, so their moment and levels are left out. Its PAW file is pslibrary's, regenerated with an added f projector that was set by agreement with VASP.", "The gap in r²SCAN is usually too narrow, but the 4f levels that are left out, above all Pr's and Tb's, can really lie inside a wide gap, and make the real one narrower still."], "structure": {"cell": {"a": 15.536, "b": 3.796, "c": 6.727}, "sites": [["Dy", "4c", 0.0408, 0.25, 0.2054], ["Dy", "4c", 0.1645, 0.25, 0.7557], ["O", "4c", 0.0307, 0.25, 0.8689], ["S", "4c", 0.3187, 0.25, 0.5454], ["S", "4c", 0.4004, 0.25, 0.0133]], "relaxed_in": "r²SCAN", "starting_structure": "a measured one from the Crystallography Open Database"}, "values": {"electron_mass_mₑ": 0.52, "electron_masses_by_direction_mₑ": {"along b": 0.27, "along c": 0.76, "along a": 1.3}, "electron_density_of_states_mass_mₑ": 0.62, "effective_density_of_conduction_states_at_300_K_per_cm3": 1.2e+19, "conduction_bottom_at": "Γ", "distance_to_the_next_conduction_band_eV": 0.05, "hole_mass_mₑ": 1.5, "hole_masses_by_direction_mₑ": {"along a": 0.79, "along c": 2.5, "along b": 2.9}, "hole_density_of_states_mass_mₑ": 1.6, "effective_density_of_valence_states_at_300_K_per_cm3": 5.3e+19, "valence_top_at": "Γ", "distance_to_the_next_valence_band_eV": 0.06}, "ground_state": {"method": "r²SCAN", "program": "our DFT code", "energy_above_hull_meV_per_atom": 12, "magnetic_order_without_4f_moments": "none"}, "run_times": {"this_property": ["Our DFT code, r²SCAN single point with band energies, 6 runs (20 atoms, 24 k-points): from 10 s (bands at 36 k-points) to 49 s (bands at 320 k-points) on 16 vCPUs (AMD EPYC), summing to 3.0 min.", "BoltzTraP2, band interpolation and Boltzmann transport (20 atoms, 9 bands, 613 irreducible k-points): 16 s on 4 vCPUs (AMD EPYC).", "Together these used 48 vCPU-minutes."]}}